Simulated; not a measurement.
{"series": "Responses to fields and strains: Hf0.5Zr0.5O2 with 2n Gd on cation sites and n anion vacancies, in a cell of 32 formula units, as a (001) film at -2% strain", "what_changes": "the number n", "about": "These values are gathered from the members' own records, and the series may have further members that aren't given here. A pair of members is compared in the methods that have both. The methods disagree on it if two put it in opposite orders, each by more than any stated margin, and it's otherwise too close to tell if one is within that margin. Signs are counted likewise. A percentage is null where the mean size is within the margin. Agreement between methods doesn't show that they're right.", "quantities": [{"quantity": "the polar phase's static permittivity normal to the film", "methods_and_checks": ["DFT, for one domain at 0 K, from structures that the learned potential PET-MAD proposed. Each functional has its own relaxations. Against measurements, the static permittivity of stress-free cells in r²SCAN+rVV10 had errors of −31 to +145% (8 values) in HfO2 and its alloys and −11 to +27% (6 values) in ZrO2 and its alloys."], "members": [{"member": "n = 0 (Hf16Zr16O64)", "r²SCAN+rVV10": 22.9, "r²SCAN": 23.4, "PBEsol": 23.7, "LDA": 22.4}, {"member": "n = 1 (Hf15Zr15Gd2O63)", "r²SCAN+rVV10": 24.6, "r²SCAN": 25.0, "PBEsol": 25.4, "LDA": 24.6}, {"member": "n = 2 (Hf14Zr14Gd4O62)", "r²SCAN+rVV10": 26.3, "r²SCAN": 26.7, "PBEsol": 27.9, "LDA": 31.0}], "agreement": {"margin": 0.3, "all methods": {"on_each_member's_sign": {"agree": 3, "disagree": 0}, "on_each_pair's_order": {"agree": 3, "disagree": 0}}, "r²SCAN against r²SCAN+rVV10": {"on_each_member's_sign": {"agree": 3, "disagree": 0}, "on_each_pair's_order": {"agree": 3, "disagree": 0}, "mean_difference": 0.433, "mean_absolute_difference_as_percent_of_the_mean_size": 1.8, "mean_absolute_difference_in_changes_between_members_as_percent_of_their_mean_size": 2.9}, "PBEsol against r²SCAN+rVV10": {"on_each_member's_sign": {"agree": 3, "disagree": 0}, "on_each_pair's_order": {"agree": 3, "disagree": 0}, "mean_difference": 1.07, "mean_absolute_difference_as_percent_of_the_mean_size": 4.3, "mean_absolute_difference_in_changes_between_members_as_percent_of_their_mean_size": 23.5}, "LDA against r²SCAN+rVV10": {"on_each_member's_sign": {"agree": 3, "disagree": 0}, "on_each_pair's_order": {"agree": 3, "disagree": 0}, "mean_difference": 1.4, "mean_absolute_difference_as_percent_of_the_mean_size": 7.0, "mean_absolute_difference_in_changes_between_members_as_percent_of_their_mean_size": 152.9}}}, {"quantity": "the polar phase's e33, in C/m²", "methods_and_checks": ["DFT, for one domain at 0 K, from structures that the learned potential PET-MAD proposed. Each functional has its own relaxations. Signs are for an axis along the polarisation, as counted from the fluorite structure. This quantity wasn't checked against measurements in HfO2 or ZrO2."], "members": [{"member": "n = 0 (Hf16Zr16O64)", "r²SCAN+rVV10": -0.9, "r²SCAN": -0.71, "PBEsol": -0.82, "LDA": -1.05}, {"member": "n = 1 (Hf15Zr15Gd2O63)", "r²SCAN+rVV10": -1.04, "r²SCAN": -0.8, "PBEsol": -0.9, "LDA": -1.19}, {"member": "n = 2 (Hf14Zr14Gd4O62)", "r²SCAN": -0.25, "PBEsol": -0.36, "LDA": -0.47}]}, {"quantity": "the polar phase's d33 with its plane clamped, in pm/V", "methods_and_checks": ["DFT, for one domain at 0 K, from structures that the learned potential PET-MAD proposed. Each functional has its own relaxations. Signs are for an axis along the polarisation, as counted from the fluorite structure. This quantity wasn't checked against measurements in HfO2 or ZrO2."], "members": [{"member": "n = 0 (Hf16Zr16O64)", "r²SCAN+rVV10": -2.13, "r²SCAN": -1.66, "PBEsol": -2.01, "LDA": -2.47}, {"member": "n = 1 (Hf15Zr15Gd2O63)", "r²SCAN+rVV10": -2.69, "r²SCAN": -2.03, "PBEsol": -2.39, "LDA": -3.01}, {"member": "n = 2 (Hf14Zr14Gd4O62)", "r²SCAN": -0.58, "PBEsol": -0.89, "LDA": -1.02}]}, {"quantity": "the tetragonal phase's static permittivity normal to the film, with its fourfold axis along the film's normal", "methods_and_checks": ["DFT, for one domain at 0 K, from structures that the learned potential PET-MAD proposed. Each functional has its own relaxations. Against measurements, the static permittivity of stress-free cells in r²SCAN+rVV10 had errors of −31 to +145% (8 values) in HfO2 and its alloys and −11 to +27% (6 values) in ZrO2 and its alloys."], "members": [{"member": "n = 0 (Hf16Zr16O64)", "r²SCAN+rVV10": 17.3, "r²SCAN": 17.2, "PBEsol": 18.5, "LDA": 18.8}, {"member": "n = 1 (Hf15Zr15Gd2O63)", "note": "In r²SCAN the tetragonal cell has distorted with the cell's own period, and only 57% of the Hf and Zr that could have eight bonds keep them. That can halve its permittivity. The other methods are in a less distorted form.", "r²SCAN+rVV10": 21.2, "r²SCAN": 21.0, "PBEsol": 22.7}, {"member": "n = 2 (Hf14Zr14Gd4O62)", "note": "In r²SCAN+rVV10 it's nearer to the cubic phase than to the tetragonal one. In every method the tetragonal cell has distorted with the cell's own period, and only 48 to 62% of the Hf and Zr that could have eight bonds keep them. That can halve its permittivity.", "r²SCAN+rVV10": 23.4, "r²SCAN": 23.8, "PBEsol": 24.9, "LDA": 24.7}], "agreement": {"margin": 0.2, "all methods": {"on_each_member's_sign": {"agree": 3, "disagree": 0}, "on_each_pair's_order": {"agree": 3, "disagree": 0}}, "r²SCAN against r²SCAN+rVV10": {"on_each_member's_sign": {"agree": 3, "disagree": 0}, "on_each_pair's_order": {"agree": 3, "disagree": 0}, "mean_difference": 0.0333, "mean_absolute_difference_as_percent_of_the_mean_size": 1.1, "mean_absolute_difference_in_changes_between_members_as_percent_of_their_mean_size": 9.8}, "PBEsol against r²SCAN+rVV10": {"on_each_member's_sign": {"agree": 3, "disagree": 0}, "on_each_pair's_order": {"agree": 3, "disagree": 0}, "mean_difference": 1.4, "mean_absolute_difference_as_percent_of_the_mean_size": 6.8, "mean_absolute_difference_in_changes_between_members_as_percent_of_their_mean_size": 4.9}, "LDA against r²SCAN+rVV10": {"on_each_member's_sign": {"agree": 2, "disagree": 0}, "on_each_pair's_order": {"agree": 1, "disagree": 0}, "mean_difference": 1.4, "mean_absolute_difference_as_percent_of_the_mean_size": 6.9, "mean_absolute_difference_in_changes_between_members_as_percent_of_their_mean_size": 3.3}}}, {"quantity": "the monoclinic phase's static permittivity normal to the film, with its long axis (when stress-free) along the film's normal and its twofold axis in the film's plane", "methods_and_checks": ["DFT, for one domain at 0 K, from structures that the learned potential PET-MAD proposed. Each functional has its own relaxations. Against measurements, the static permittivity of stress-free cells in r²SCAN+rVV10 had errors of −31 to +145% (8 values) in HfO2 and its alloys and −11 to +27% (6 values) in ZrO2 and its alloys."], "members": [{"member": "n = 0 (Hf16Zr16O64)", "r²SCAN+rVV10": 15.1, "r²SCAN": 15.4, "PBEsol": 15.6, "LDA": 14.9}, {"member": "n = 1 (Hf15Zr15Gd2O63)", "r²SCAN+rVV10": 15.3, "r²SCAN": 15.6, "PBEsol": 15.9, "LDA": 15.1}, {"member": "n = 2 (Hf14Zr14Gd4O62)", "r²SCAN+rVV10": 15.7, "r²SCAN": 16.0, "PBEsol": 16.3, "LDA": 15.5}], "agreement": {"margin": 0.2, "all methods": {"on_each_member's_sign": {"agree": 3, "disagree": 0}, "on_each_pair's_order": {"agree": 2, "disagree": 0, "too_close_to_tell": 1}}, "r²SCAN against r²SCAN+rVV10": {"on_each_member's_sign": {"agree": 3, "disagree": 0}, "on_each_pair's_order": {"agree": 2, "disagree": 0, "too_close_to_tell": 1}, "mean_difference": 0.3, "mean_absolute_difference_as_percent_of_the_mean_size": 2.0, "mean_absolute_difference_in_changes_between_members_as_percent_of_their_mean_size": 0.0}, "PBEsol against r²SCAN+rVV10": {"on_each_member's_sign": {"agree": 3, "disagree": 0}, "on_each_pair's_order": {"agree": 2, "disagree": 0, "too_close_to_tell": 1}, "mean_difference": 0.567, "mean_absolute_difference_as_percent_of_the_mean_size": 3.7, "mean_absolute_difference_in_changes_between_members_as_percent_of_their_mean_size": 16.7}, "LDA against r²SCAN+rVV10": {"on_each_member's_sign": {"agree": 3, "disagree": 0}, "on_each_pair's_order": {"agree": 2, "disagree": 0, "too_close_to_tell": 1}, "mean_difference": -0.2, "mean_absolute_difference_as_percent_of_the_mean_size": 1.3, "mean_absolute_difference_in_changes_between_members_as_percent_of_their_mean_size": 0.0}}}]}